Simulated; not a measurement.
{"formula": "Ca2Al2Ge3", "space_group": "C2/m", "property": "plasma frequency and Fermi velocity", "method": {"name": "r²SCAN", "program": "The DFT code and BoltzTraP2 26.3.1", "known_error": "In our tests on 28 metals, its plasma frequencies missed the measured ones by 13% in the median and were mostly too high, most of all in the magnets Fe and FeSn, at 1.7 and 2.6 times the measured."}, "notes": ["BoltzTraP2 interpolated the bands from 1440 irreducible k-points. The sums over the Fermi surface are at 300 K, without spin–orbit coupling. The plasma frequency is Drude's, unscreened. All electrons are taken to have one mean free path λ, which isn't calculated. Correlations that make electrons heavier are left out."], "structure": {"cell": {"a": 15.985, "b": 4.103, "c": 11.863, "beta": 125.33}, "sites": [["Ca", "4i", 0.1143, 0, 0.459], ["Ca", "4i", 0.2321, 0, 0.8361], ["Al", "4i", 0.0842, 0, 0.1496], ["Al", "4i", 0.4647, 0, 0.1929], ["Ge", "4i", 0.1144, 0, 0.9616], ["Ge", "4i", 0.3416, 0, 0.6968], ["Ge", "4i", 0.4269, 0, 0.3789]], "relaxed_in": "r²SCAN", "starting_structure": "a calculated one from the Alexandria database"}, "values": {"plasma_frequency_eV": 2.38, "rms_fermi_velocity_1e5_m_per_s": 3.96, "resistivity_times_mean_free_path_1e-16_ohm_m2": 36.6, "lowest_plasma_frequency_eV": 1.75, "highest_plasma_frequency_eV": 3.02, "resistivity_times_mean_free_path_along_best_axis_1e-16_ohm_m2": 23.0, "resistivity_times_mean_free_path_along_worst_axis_1e-16_ohm_m2": 61.3}, "ground_state": {"method": "r²SCAN", "program": "dft", "energy_above_hull_meV_per_atom": 41, "magnetic_order": "none"}, "notes_on_the_results": {"notes": ["The plasma frequency is 3.02 eV along b, 2.18 at 13° from a and 1.75 at 13° from the normal to the ab plane, with a root mean square of 2.38. On their own k-mesh, these sums have 0.31 states per eV and atom at the Fermi level.", "The resistivity times λ is 23.0 × 10⁻¹⁶ Ω m² along b, 45.1 at 7° from a and 61.3 at 7° from the normal to the ab plane, with a harmonic mean of 36.6."]}, "run_times": {"this_property": ["r²SCAN single point with band energies, 7 runs (14 atoms, 144 k-points): from 10 s (bands at 69 k-points) to 55 s (bands at 1,440 k-points) on 16 vCPUs (AMD EPYC), summing to 2.8 min.", "BoltzTraP2, band interpolation and Boltzmann transport, 4 runs (14 atoms, 7 bands): from 2 s (69 irreducible k-points) to 9 s (1,440 irreducible k-points) on 4 vCPUs (Intel Xeon), summing to 16 s.", "Together these used 46 vCPU-minutes."]}}